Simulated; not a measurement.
{"formula": "ScV5Ru6", "space_group": "Cmmm", "property": "magnetic ground state among collinear orders", "method": {"name": "r²SCAN", "program": "dft", "known_error": "On metals of V to Ni other than oxides and halides in our tests, it told rightly whether a magnet has a net moment or is an antiferromagnet in 82 of 96, made strong magnets' net moments 14% too large on average, and gave moments to 13 of 22 that have no magnetic order. Its competing phases and elements may have used any of our builds. Put on one zero, their energies agreed within 0.13 meV per atom in nine of ten, but about one magnetic run in fifty ended in another state."}, "notes": ["The moments are spins alone, and a site's is that within a sphere whose radius is about 0.4 of its atom's shortest bond.", "A label such as V1 counts that element's sites, in the structure's order.", "The polarisation is averaged over about 0.1 eV.", "Moments that are too large can reverse the polarisation's sign, as they do in iron.", "In our tests r²SCAN made most magnetic metals' net moments too large, a few by over half. A weak moment can be several times too large, and even a large one may not be real."], "caution": "Some of these results are doubtful; see the notes after them.", "values": {"magnetic_order": "ferromagnetic", "kind_of_order_is_decided_in_this_method": true, "net_moment_μB_per_formula_unit": 3.02, "magnetisation_T": 0.21, "site_moments_μB": {"V1": 0.1, "V2": 1.27, "V3": 0.28, "Ru1": -0.12, "Ru2": -0.08}, "spin_polarisation_at_fermi_level_percent": 40, "list_of_orders": [{"order": "parallel spins", "energy_meV_per_magnetic_atom": 0}, {"order": "spins opposed in none of the V2–V2 pairs at 2.88 Å, all at 4.43 Å and none at 6.16 Å", "energy_meV_per_magnetic_atom": 22}, {"order": "spins opposed in none of the V2–V2 pairs at 2.88 Å, none at 4.43 Å and half at 6.16 Å", "energy_meV_per_magnetic_atom": 25}, {"order": "spins opposed in none of the V2–V2 pairs at 2.88 Å, all at 4.43 Å and all at 6.16 Å", "energy_meV_per_magnetic_atom": 42}, {"order": "spins opposed in all of the V2–V2 pairs at 2.88 Å, none at 4.43 Å and none at 6.16 Å", "energy_meV_per_magnetic_atom": 103}]}, "structure": {"cell": {"a": 4.242, "b": 12.761, "c": 6.16}, "sites": [["Sc", "2a", 0, 0, 0], ["V", "2d", 0, 0, 0.5], ["V", "4i", 0, 0.3263, 0], ["V", "4j", 0, 0.3333, 0.5], ["Ru", "4l", 0, 0.5, 0.2642], ["Ru", "8n", 0, 0.1688, 0.2652]], "relaxed_in": "r²SCAN", "starting_structure": "a calculated one from the Alexandria database"}, "ground_state": {"method": "r²SCAN", "program": "dft", "energy_above_hull_meV_per_atom": 29}, "notes_on_the_results": {"notes": ["By their coarse meshes of k-points, the list's energies can be several meV off.", "This is the lowest state found from 14 collinear starts. The list's distances and energies, per magnetic atom, are from rougher runs with fewer k-points, on the structure relaxed from parallel spins. With the two compared states relaxed and with the full k-points, the best other state lies 23 meV per magnetic atom higher. The list leaves out further states, from +44 up. The atoms that count as magnetic here are 2/5 of the V."]}}